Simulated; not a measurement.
{"formula": "PrB2C2", "space_group": "P4/mbm", "property": "Seebeck coefficient against doping and temperature", "of": {"carriers": "electrons"}, "method": {"name": "Boltzmann equation at a constant relaxation time, on r²SCAN's bands with spin–orbit coupling", "program": "VASP 6.6.1 and BoltzTraP2 26.3.1", "known_error": "In our tests on six undoped semimetals at 300 K, it had the wrong sign in four, and missed the measured coefficients by 9 to 177 μV/K. In later tests with our DFT code on ScAs and WSi₂, whose bands overlap by over 1 eV, it had the right signs, and missed their small coefficients by up to 7 μV/K. Our only test on a doped crystal whose bands overlap by over 0.1 eV in r²SCAN was Cu₃SbSe₄, which is really a semiconductor, and there it missed measured coefficients by up to 340 μV/K."}, "notes": ["The bands are VASP's, with its own PAW files, since our DFT code can't give spin–orbit coupling with the PAW files that we made to hold 4f in the core. So their gap without the coupling can differ from the ground state's.", "Each mass is that of one parabolic band with as many electrons and the same conductivity or Seebeck coefficient. Those are of the electrons alone, and count the undoped crystal's own among them.", "The values without an axis are for grains of all orientations side by side.", "While one sign of carrier conducts, the coefficient depends on how the relaxation time changes with energy, and not on its length. The second set of values has scattering in proportion to the density of states, which in doped crystals missed measurements by more, nearly always falling short, and sometimes had the wrong sign. Among undoped semimetals it had the measured sign in CoSi, NbP, NbAs, TaAs and ScAs, but on r²SCAN's bands not in Fe₂VAl.", "Doping only moves the Fermi level in the static crystal's bands, which is crude at 10²¹ per cm³. Phonon drag and polarons are left out, and whether the crystal can be so doped or so heated isn't calculated.", "The remaining notes are on the crystal's structure and ground state.", "Pr is calculated as trivalent, with its 4f electrons held in the core, so their moment and levels are left out. Its PAW file is pslibrary's, regenerated with an added f projector that was set by agreement with VASP."], "caution": "Some of these results are doubtful; see the notes after them.", "values": {"seebeck_coefficient_microvolt_per_K": null}, "structure": {"cell": {"a": 5.39, "c": 3.897}, "sites": [["Pr", "2a", 0, 0, 0], ["B", "4h", 0.138, 0.638, 0.5], ["C", "4h", 0.3393, 0.8393, 0.5]], "relaxed_in": "r²SCAN", "starting_structure": "a measured one from the Crystallography Open Database"}, "ground_state": {"method": "r²SCAN", "program": "our DFT code", "energy_above_hull_meV_per_atom": 0, "magnetic_order_without_4f_moments": "none"}, "notes_on_the_results": {"notes": ["The interpolation misses further points by about 18 meV, which is more than our check allows. So the figures are only a guide, and aren't counted as this crystal's values.", "The undoped crystal's own electrons and holes change the coefficient by 10 μV/K or more up to 10²¹ per cm³ at 300 K, up to 10²¹ at 600 K and up to 10²¹ at 900 K, and the second set's often at heavier doping and lower temperature too. Those values hang on the overlap, and on giving electrons and holes the same relaxation time. r²SCAN can close a real gap.", "The bands have an overlap of 1.84 eV, against an overlap of 1.82 eV without spin–orbit coupling. A narrow gap or an overlap can change much with the method, and these results with it. The 4f electrons of Pr are held in the core. That leaves out their moments, which would scatter the carriers, and their levels, which may lie in the gap and trap them.", "Within 0.3 eV of their bottom, the conduction bands have minima at R (2 valleys). Valleys with a barrier of under 15 meV between them count as one.", "BoltzTraP2 interpolated the bands from 773 k-points that symmetry leaves distinct, and misses further points in and around the overlap by about 18 meV.", "If the real crystal has a gap, even HSE06 may leave it too narrow or closed, since the structure was relaxed without one, which can move the bonds that set it.", "The undoped values hang on the overlap, and the coefficient above all on the assumption that electrons and holes have the same relaxation time.", "The highest power factor is sought among the dopings of 10¹⁷ to 10²¹ per cm³ that give the coefficient the carriers' own sign, and leave the Fermi level within 0.5 eV of the overlap. At 300, 600 and 900 K it is still rising at one of those limits. At 300, 600 and 900 K its coefficient is under 100 μV/K in size, so the carriers' own conduction of heat would leave a poor thermoelectric."]}, "run_times": {"this_property": ["VASP, r²SCAN single point, 2 runs (10 atoms): 15 s (48 k-points, light settings) and 53 s (384 k-points) on 4 vCPUs (AMD EPYC).", "VASP, r²SCAN single point with band energies (10 atoms, 350 k-points, bands at 118 k-points): 2.1 min on 4 vCPUs (AMD EPYC).", "VASP, r²SCAN+SOC single point with band energies, 4 runs (10 atoms, 448 k-points): from 7.3 min (bands at 45 k-points) to 14 min (bands at 228 k-points) on 16 vCPUs (Intel Xeon), summing to 49 min.", "BoltzTraP2, band interpolation and Boltzmann transport (10 atoms, 18 bands, 773 irreducible k-points): 29 s on 4 vCPUs (Intel Xeon).", "BoltzTraP2, band interpolation and search for valleys (10 atoms, 18 bands, 773 irreducible k-points): 23 s on 4 vCPUs (Intel Xeon).", "Together these used 13 vCPU-hours."]}}